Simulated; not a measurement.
{"formula": "Ba6Ca2RuIr3O18", "space_group": "Cm", "property": "band gap", "method": {"name": "HSE06, without phonons or spin–orbit coupling", "program": "dft", "known_error": "In our one test on a magnet of a 4d or 5d metal HSE06's gap was about 2 eV wider than the measured one, and in 44 magnetic insulators of 3d metals it missed by 0.7 eV on average."}, "notes": ["Whether the gap is direct is judged in the zone of the magnetic cell, which is twice as large as the crystal's primitive cell and folds its bands.", "HSE06 with spin–orbit coupling isn't set up here for magnets.", "Spin–orbit coupling, which is left out, may change this gap.", "The remaining notes are on the crystal's structure and ground state.", "Without a U, r²SCAN can turn an insulating oxide or halide with moments into a metal.", "The magnetic orders were compared without spin–orbit coupling, which is strong on Ru and Ir, and can change which is lowest.", "r²SCAN can give a metal moments that are too large, or that the real one lacks, and can choose the wrong order."], "caution": "Some of these results are doubtful; see the notes after them.", "values": {"band_gap_eV": 0.34, "gap_type": "indirect", "least_direct_gap_eV": 0.43, "band_gap_with_spin_orbit_eV": null}, "structure": {"cell": {"a": 10.208, "b": 5.911, "c": 14.608, "beta": 90.75}, "sites": [["Ba", "2a", 0, 0, 0], ["Ba", "2a", 0.002, 0, 0.6707], ["Ba", "2a", 0.3294, 0, 0.4926], ["Ba", "2a", 0.3358, 0, 0.1786], ["Ba", "2a", 0.6645, 0, 0.3347], ["Ba", "2a", 0.6706, 0, 0.8349], ["Ca", "2a", 0.6663, 0, 0.5821], ["Ca", "2a", 0.6679, 0, 0.0874], ["Ru", "2a", 0.3316, 0, 0.9274], ["Ir", "2a", 0.0043, 0, 0.2491], ["Ir", "2a", 0.3381, 0, 0.7444], ["Ir", "2a", 0.9947, 0, 0.4205], ["O", "2a", 0.1556, 0, 0.3398], ["O", "2a", 0.1855, 0, 0.8274], ["O", "2a", 0.4813, 0, 0.0022], ["O", "2a", 0.4962, 0, 0.6799], ["O", "2a", 0.8358, 0, 0.4897], ["O", "2a", 0.8557, 0, 0.1672], ["O", "4b", 0.0666, 0.2305, 0.4995], ["O", "4b", 0.0853, 0.2318, 0.1758], ["O", "4b", 0.248, 0.2334, 0.9917], ["O", "4b", 0.2616, 0.2314, 0.669], ["O", "4b", 0.4093, 0.2266, 0.8371], ["O", "4b", 0.4228, 0.2628, 0.3321]], "relaxed_in": "r²SCAN", "starting_structure": "a calculated one from the Materials Project"}, "ground_state": {"method": "r²SCAN", "program": "dft", "energy_above_hull_meV_per_atom": 8, "band_gap_eV": 0.0, "band_gap_with_spin_orbit_eV": 0.0, "magnetic_order": "antiferromagnetic"}, "notes_on_the_results": {"notes": ["HSE06 can hold up moments and open a false gap in a compound of a 4d or 5d metal that is really a metal, as many ruthenates and molybdates are.", "The remaining notes are on the crystal's structure and ground state.", "The crystal's relaxation began in space group P3m1 with 30 atoms in the primitive cell, and didn't keep that symmetry.", "Against the structure on which the magnetic orders were first compared, the lowest one's relaxation shifts atoms by up to 0.15 Å.", "Spin–orbit coupling takes the ground state's density of states at the Fermi level from 0.22 to 0.34 per eV per atom."]}, "run_times": {"this_property": ["HSE06 single point with band energies, 2 runs (60 atoms, 6 k-points, spin-polarised): 3.8 min (bands at 4 k-points) and 6.5 min (bands at 7 k-points) on 32 vCPUs (AMD EPYC).", "PBEsol+U single point, 7 runs (60 atoms, 6 k-points, spin-polarised): 74 s to 3.5 min each on 4 vCPUs (AMD EPYC), summing to 18 min.", "PBEsol+U search for the lowest filling of the orbitals (60 atoms, 6 k-points, spin-polarised, light settings): 8.1 min on 16 vCPUs (AMD EPYC).", "PBEsol+U single point (60 atoms, 6 k-points, spin-polarised): 4.3 min on 4 vCPUs (AMD EPYC).", "HSE06 single point with band energies (60 atoms, 6 k-points, bands at 5 k-points, spin-polarised): 32 min on 32 vCPUs (AMD EPYC).", "Together these used 26 vCPU-hours."]}}